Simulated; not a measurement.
{"formula": "LaAgTe2", "space_group": "P2_1/c", "property": "orbital make-up of the electronic states", "method": {"name": "r²SCAN+rVV10, with Löwdin's projections of the states", "program": "our DFT code", "known_error": "In our tests on 61 crystals, our DFT code and VASP agreed within 0.05 eV on a centre and 1 point on a share nine times in ten, but another choice of orbitals often changes a share by 10 to 60% of itself, and typically moves a centre by 0.1 eV, or by 0.3 for an early metal's d and 0.7 for a metal's p."}, "notes": ["Our DFT code projects the states on free atoms' orbitals, made orthogonal by Löwdin's method, and our own script averages over energy, so counts and shares are approximate.", "A shell's centre is the mean energy of the middle 80% of its filled states, over all its element's atoms, and its marks are the means around their 10% and 90% points. Its count includes its share of the bonds, so a formally empty shell has one too.", "Energies are from the valence-band top, and states are counted down to −12 eV, or −17 for La 5d, Te 5s and Te 5p. A shell may have gaps between its marks, so its centre is a mean and needn't be a level. Weight in a distant band can pull a mark far out, and the centre too.", "The shares of the highest filled and the lowest empty state are means over any states that are degenerate with them. Those within 0.3 eV can differ, since a flatter band nearby can outweigh that state.", "The rest of the states lies in shells that aren't named, such as most elements' outer s, or in no orbital, as between the atoms. Most metals' empty p shells aren't projected on, so their neighbours' counts and shares take in part of that weight.", "The d shell of La is wide enough to take in part of the neighbours' states, so its weight in the filled states can be too high.", "The f shell of La is empty in the free atom, so its count is mixed in from other states, and its weight in the filled states depends much on the projection.", "r²SCAN puts the empty f levels of La too low, so their share of the lowest empty states can be too high.", "These states are calculated without spin–orbit coupling, which would split Te 5p.", "The remaining notes are on the crystal's structure and ground state.", "r²SCAN+rVV10 puts Cu's and Ag's filled d levels too high, so such a compound's gap is typically 0.6 to 1.1 eV too narrow, and can close.", "With spin–orbit coupling a gap in r²SCAN+rVV10 is usually too narrow, so it needn't be nearer the real one than the gap without."], "structure": {"cell": {"a": 8.012, "b": 8.716, "c": 8.476, "beta": 114.6}, "sites": [["Ag", "4e", 0.2428, 0.2151, 0.3436], ["La", "4e", 0.2474, 0.631, 0.5131], ["Te", "4e", 0.0563, 0.5714, 0.7833], ["Te", "4e", 0.4756, 0.1723, 0.1693]], "relaxed_in": "r²SCAN+rVV10", "starting_structure": "a calculated one from the Alexandria database"}, "values": {"filled_shells": {"Ag 4d": {"electrons_per_atom": 9.9, "centre_eV": -3.79, "lower_mark_eV": -4.4, "upper_mark_eV": -2.2}, "La 5d": {"electrons_per_atom": 1.9, "centre_eV": null, "lower_mark_eV": null, "upper_mark_eV": -1.0}, "La 4f": {"electrons_per_atom": 0.2, "centre_eV": -1.09, "lower_mark_eV": -3.6, "upper_mark_eV": -0.3}, "Te 5s": {"electrons_per_atom": 1.7, "centre_eV": -10.53, "lower_mark_eV": -10.8, "upper_mark_eV": -9.3}, "Te 5p": {"electrons_per_atom": 4.6, "centre_eV": -2.03, "lower_mark_eV": -4.1, "upper_mark_eV": -0.6}}, "shares_within_0.3_eV_of_the_valence_band_top_percent": {"Te 5p": 72, "Ag 4d": 14, "La 4f": 5, "La 5d": 4, "the rest": 3}, "shares_within_0.3_eV_of_the_conduction_band_bottom_percent": {"La 5d": 67, "La 4f": 15, "Te 5p": 6, "Ag 4d": 1, "Te 5s": 1, "the rest": 10}, "shares_of_the_highest_filled_state_percent": {"Te 5p": 74, "Ag 4d": 14, "La 4f": 7, "La 5d": 3, "the rest": 3}, "shares_of_the_lowest_empty_state_percent": {"La 5d": 67, "La 4f": 11, "Te 5p": 5, "Te 5s": 2, "Ag 4d": 1, "the rest": 13}}, "ground_state": {"method": "r²SCAN+rVV10", "program": "our DFT code", "energy_above_hull_meV_per_atom": 90, "magnetic_order": "none"}, "notes_on_the_results": {"notes": ["Part of La 5d lies far down, among the s bands, which pull its lower mark down to −8.8 eV, and can pull its centre too, which comes out at −2.70 eV, so neither is given as a value.", "The remaining notes are on the crystal's structure and ground state.", "Another structure of this formula, one from Alexandria in space group P2_1/c too but with its atoms arranged differently, lies 84 meV per atom below the crystal."]}, "run_times": {"this_property": ["Our DFT code, r²SCAN+rVV10 single point with density of states (16 atoms, 48 k-points, 448-point k-mesh for the density of states): 2.7 min on 16 vCPUs (Intel Xeon)."]}}